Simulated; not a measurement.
{"formula": "BeS", "space_group": "F-43m", "property": "point defect", "of": {"defect": "F on S's site"}, "method": {"name": "DD-RSH-CAM supercell at one k-point, with the atoms held where r²SCAN left them after a search in PBEsol, and corrected for its size", "program": "VASP 6.6.1, with our DFT code for the band gap and the permittivities, and pydefect 0.10.1 for the correction", "known_error": "Seventeen donors' levels were 0.19 eV from measured ones on average, but the six deeper than 0.1 eV were 0.4 off and the worst 1.7."}, "notes": ["Charges from +1 to −1 were calculated, in a supercell of 54 atoms whose images lie 10.3 Å apart. There, at one mean-value k-point, away from Γ, VASP relaxed ten defect structures with PBEsol, and then, with r²SCAN, the best at each charge that the defect held. A relaxation stops, often at its first step in the second functional, once it is predicted to gain under 4 meV more in the first or 8 meV in the second, and that gain is counted. One that runs out of steps may have up to 50 meV left. The size correction (after Kumagai and Oba) uses a static permittivity of 7.1.", "VASP then ran DD-RSH-CAM on four of the defect's structures and on the perfect cell, with the atoms held. Those are the states that were stable in r²SCAN or might become so, and the hybrid hasn't tested any other charge. The valence-band top is the perfect cell's highest level, moved by r²SCAN's step from its k-point to the true top, and the gap of 4.7 eV is DD-RSH-CAM's by our DFT code. DD-RSH-CAM's share of exact exchange falls from 100% at short range to 20% at long range, which is the inverse of the crystal's electronic permittivity, and is half way between at 0.4 Å.", "Only the nearest neighbours are listed, so longer bonds may be left out.", "The remaining notes are on the crystal's structure and ground state.", "The gap in r²SCAN is typically 20 to 30% too narrow, by our tests."], "caution": "Some of these results are doubtful; see the notes after them.", "structure": {"cell": {"a": 4.869}, "sites": [["Be", "4a", 0, 0, 0], ["S", "4c", 0.25, 0.25, 0.25]], "relaxed_in": "r²SCAN", "starting_structure": "a measured one from the Crystallography Open Database"}, "values": {"host_band_gap_eV": 4.7, "stable_charges": [1, 0, -1], "further_charges_may_be_stable": true, "transition_levels": [{"charges": "+1/0", "above_valence_band_eV": 3.96, "below_conduction_band_eV": 0.74}, {"charges": "0/-1", "above_valence_band_eV": 4.29, "below_conduction_band_eV": 0.41}]}, "ground_state": {"method": "r²SCAN", "program": "our DFT code", "energy_above_hull_meV_per_atom": 0, "magnetic_order": "none"}, "notes_on_the_results": {"notes": ["As the Fermi level rises through the gap, the defect's charge goes from +1 to 0, then −1. (+1/0) lies 3.96 eV above the valence-band top and 0.74 eV below the conduction-band bottom. (0/−1) lies 4.29 eV above the valence-band top and 0.41 eV below the conduction-band bottom.", "Counting from the valence-band top, the study from r²SCAN's energies, in HSE06's gap of 4.1 eV, has (+1/0) at 3.27 eV. That puts (+1/0) 0.82 eV below HSE06's conduction-band bottom. That study's energy at a charge of 0 isn't plain r²SCAN's, whose self-interaction tends to spread a carrier. The trapped electron's energy is taken from its orbital, as calculated in the same structure without that carrier. Not all of that study's levels are settled.", "At a charge of +1, it has 2 Be at 1.66 Å, where S had 4 Be at 2.11 Å, and lies 0.6 Å off the site. At a charge of 0, with one unpaired electron and 63% of the atoms' spin on two Be, it has 2 Be at 1.63 Å, where S had 4 Be at 2.11 Å, and lies 0.8 Å off the site. At a charge of −1, it has 2 Be at 1.57 Å, where S had 4 Be at 2.11 Å, and lies 1.1 Å off the site.", "With self-interaction taken out, the study in r²SCAN traps an electron 0.82 eV from the conduction-band bottom, at a charge of 0. Methods can differ by half an eV or more on such a carrier, even on one structure.", "No starting structure put a second electron into the first one's distortion, so a state with two may lie lower than any here, which would deepen its level or add one."]}, "run_times": {"this_property": ["Our DFT code, r²SCAN DFPT permittivity and Born charges with their ground state (2 atoms, 7×7×7 k-mesh, 8×8×8 k-mesh for the field's response in a reduced basis): 6 s on 4 vCPUs (AMD EPYC).", "Our DFT code, RPA@r²SCAN dielectric matrix at one q-point with its ground state (2 atoms, 16 k-points, 259 empty bands, 150 eV screening cutoff): 2 s on 4 vCPUs (Intel Xeon).", "Our DFT code, DD-RSH-CAM single point (2 atoms, 6×6×6 k-mesh): 4 s on 16 vCPUs (Intel Xeon).", "Our DFT code, DD-RSH-CAM's screened stand-in single point with band energies (2 atoms, 6×6×6 k-mesh, bands at 2 k-points): 8 s on 16 vCPUs (AMD EPYC).", "Our DFT code, r²SCAN single point (2 atoms, 7×7×7 k-mesh): 1 s on 4 vCPUs (Intel Xeon).", "Our DFT code, HSE06 single point with band energies (2 atoms, 6×6×6 k-mesh, bands at 2 k-points): 3 s on 16 vCPUs (AMD EPYC).", "Our DFT code, r²SCAN single point with band energies (2 atoms, 9×9×9 k-mesh, bands at 4 k-points): 2 s on 4 vCPUs (AMD EPYC).", "Our DFT code, r²SCAN DFPT Γ-point phonons, permittivity and Born charges with their ground state (2 atoms, 7×7×7 k-mesh, 8×8×8 k-mesh for the field's response in a reduced basis): 19 s on 4 vCPUs (AMD EPYC).", "pydefect, finite-size charge corrections, 14 runs: 2 to 3 s each on 4 vCPUs (AMD EPYC), summing to 39 s.", "Its runs, timed or not, include those on the perfect crystal, and the semilocal search for the defect's structures."]}}